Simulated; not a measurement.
{"fragment": "cyclo[CCCH2CH2CCHCH2CH]", "formula": "C8H8", "face": "Ir(100)", "about": "Part of a network of reactions for the thermal atomic layer deposition of Ir on itself. The slab was cut from the crystal at rev-vdW-DF2's lattice (a = 3.859 Å), and is 7.7 Å thick, with its lowest 60% of atoms held. In rev-vdW-DF2 its surface energy is 22% above that of the lowest face that was tried, (111). In rev-vdW-DF2's tests of this slab with Cl, CO and an adatom, a finer k-mesh than the energies' moved an energy of adsorption by up to 0.009 eV (0.5%), a wider cell (where the site was the same) by 0.02 eV (0.9%), and more held layers by 0.06 eV (3.3%), where the percentages are of those energies' mean size. This face is as it was cut. A real clean Ir(100) takes on a denser, nearly hexagonal top layer, which many adsorbates undo, and which wasn't calculated.", "method": "Plane-wave PAW DFT. rev-vdW-DF2 made the structures and vibrations, from starts that learned potentials proposed, and r²SCAN+rVV10, optB88-vdW and RPBE are single points on those structures. optB88-vdW is close kin to rev-vdW-DF2, so their agreement shows little, and RPBE has no dispersion, so it binds large fragments too weakly. A star marks what is adsorbed. Each fragment is alone in its cell on a clean face, where a film that grows is crowded and rough. Energies are electronic, with no zero-point energy unless they say so. The slab is Ir80, with its lowest 48 atoms held, in a cell of 1.19 nm² by 25 Å, with a dipole correction. Its k-mesh is 2×2 shifted for structures and 3×3 shifted for energies, which are extrapolated from a Gaussian smearing of 0.2 eV. Each energy had a search for lower electronic states. rev-vdW-DF2's also tested for a magnet, and the other methods have spin only where it found one. Free molecules and solids were relaxed in rev-vdW-DF2 too, in cells and meshes of their own, and each method has one cutoff for them and the slab. Atoms count as bonded within 1.22 times the sum of their covalent radii plus 0.1 Å, and hollows of different stacking aren't told apart. Wavenumbers are with the slab held still, so by the reduced mass the stretch of a bond to one of its atoms is too low, by up to about half where that atom is much the lighter.", "search": "The learned potential PET-MAD relaxed 112 starts, which were made by docking it at random sites. It then tried 96 changes to the lowest. Another learned potential relaxed 144 more starts. DFT relaxed 2 of the proposed structures.", "known_errors": ["Against 9 binding energies of H, O and small molecules on Ru, Rh and Ir, derived from measurements, the mean absolute error was 0.33 eV (29% of the mean size) in rev-vdW-DF2, 0.49 (43%) in r²SCAN+rVV10, 0.33 (29%) in optB88-vdW and 0.29 (25%) in RPBE. In rev-vdW-DF2, all of them were too strong. RPBE's error is mostly that of NH₃ and two alkanes, which it binds too weakly or not at all. In rev-vdW-DF2, 7 differences between them of over 0.2 eV (0.61 on average) were 25% off, and 100% had the right sign. So rev-vdW-DF2 missed our pass mark (0.2 eV and 25%, with differences under 50% off and 85% right in sign). Trends between faces are barely tested. No measured case had a halogen, a precursor or a large ligand, or was on Mo or a compound.", "A random 75 early fragments were searched again, about three times as hard and from another seed. In rev-vdW-DF2 that found a state over 0.1 eV lower (3% of a mean formation energy) in 6 of them, by at most 0.8 eV. The larger ones among them had had about 50 to 65 starts on PET-MAD, where later ones have 112."], "first_starts_that_became_something_else_on_PET-MAD": {"cyclo[CCCH2CH2CCCH2CH]* + H*": 5, "[C]1[CH2][CH][C]2[CH2][CH2][C][C]12* + H*": 4, "cyclo[CCCCH2CH2CCHCH2]* + H*": 2, "cyclo[CCCH2CH2CCHCHCH]* + H*": 2, "others": 4}, "formation_energy_eV": {"reaction": "8 CH4(g) → cyclo[CCCH2CH2CCHCH2CH]* + 12 H2(g)", "rev-vdW-DF2": 6.25, "r²SCAN+rVV10": 6.97, "optB88-vdW": 6.45, "RPBE": 9.31, "range": "3.06 eV, 42% of their mean size (0.72 eV without RPBE)", "signs": "agree"}, "in_rev-vdW-DF2": {"bonded": "C to 2 Ir (×3); C to 1 Ir (×2)", "bonds_to_the_slab_Å": {"C1–Ir(s)": [2.09, 2.17], "C2–Ir(s)": [2.1, 2.12], "C9–Ir(s)": [2.09, 2.13], "C10–Ir(s)": [2.21], "C15–Ir(s)": [2.14]}, "own_bonds_Å": {"C1–C2": 1.46, "C2–C3": 1.53, "C3–C6": 1.59, "C6–C9": 1.53, "C9–C10": 1.5, "C10–C12": 1.54, "C1–C15": 1.45, "C12–C15": 1.52}, "bader_charge_e": -0.54, "bader_charges_e": {"C1": -0.22, "C2": -0.21, "C3": 0.04, "C6": 0.03, "C9": -0.23, "C10": -0.1, "C12": 0.05, "C15": -0.09}, "work_function_eV": {"clean": 5.81, "with_it": 4.84}, "d_band_centre_of_the_bonded_atoms_when_clean_eV": -2.02, "largest_move_of_a_slab_atom_Å": 0.13, "wavenumbers_cm-1": "150 194 203 226 272 287 345 363 402 439 442 508 573 626 666 684 766 808 816 837 857 914 942 953 981 1006 1050 1082 1151 1160 1178 1180 1224 1260 1275 1295 1329 1400 1409 1425 2868 2888 2905 2933 2967 2972 2998 3021", "poses_and_their_eV_above_it_on_the_structures_mesh": [["C to 2 Ir (×3); C to 1 Ir (×2)", 0.0], ["C to 2 Ir (×4); H to 1 Ir; C to 1 Ir", 0.13]], "structure_Å": "C1 0.00 0.00 1.52; C2 -1.45 0.06 1.58; C3 -2.15 0.56 2.85; H4 -1.54 0.32 3.73; H5 -3.12 0.05 2.97; C6 -2.43 2.13 2.76; H7 -3.50 2.28 2.57; H8 -2.19 2.60 3.74; C9 -1.61 2.77 1.63; C10 -0.22 3.22 1.97; H11 -0.31 4.15 2.56; C12 0.63 2.23 2.80; H13 0.12 2.05 3.77; H14 1.59 2.72 3.04; C15 0.96 0.92 2.10; H16 1.93 0.49 2.36; Ir(s) 0.79 1.34 0.01; Ir(s) 0.66 -1.39 0.10; Ir(s) -1.99 1.39 0.06; Ir(s) -2.07 -1.33 0.10; Ir(s) -2.09 4.06 0.07; Ir(s) 0.66 4.02 0.11"}, "run_times": ["a search for a fragment's poses with the learned potential PET-MAD (96 atoms): 604 s on 16 vCPUs (AMD EPYC).", "relaxations with a learned potential, and not DFT (96 atoms): 22 s on one shared H100.", "rev-vdW-DF2 relaxation of a slab, 3 runs (80 to 96 atoms): 58 to 152 s each on 16 vCPUs (Intel Xeon).", "rev-vdW-DF2 single point on a slab, with a search for lower electronic states, 3 runs (80 to 96 atoms): 29 to 1,456 s each on 16 vCPUs (AMD EPYC, Intel Xeon).", "r²SCAN+rVV10 single point on a slab, with a search for lower electronic states, 2 runs (80 to 96 atoms): 193 to 343 s each on 16 vCPUs (AMD EPYC).", "optB88-vdW single point on a slab, with a search for lower electronic states, 2 runs (80 to 96 atoms): 49 to 239 s each on 16 vCPUs (AMD EPYC, Intel Xeon).", "RPBE single point on a slab, with a search for lower electronic states, 2 runs (80 to 96 atoms): 54 to 56 s each on 16 vCPUs (AMD EPYC).", "rev-vdW-DF2 force constants of an adsorbate by finite differences in the DFT code, 3 runs (96 atoms): 608 to 1,009 s each on 16 vCPUs (AMD EPYC, Intel Xeon)."]}